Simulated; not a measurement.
{"formula": "Y2CuSi3", "space_group": "P6/mmm", "property": "relaxed structure and formation energy", "method": {"name": "r²SCAN", "program": "dft", "known_error": "On alloys and other crystals with few anions or none in our tests, it missed measured formation enthalpies by 0.05 eV per atom and volumes by 1.5% on average. Its competing phases and elements may have used any of our builds. Put on one zero, their energies agreed within 0.13 meV per atom in nine of ten, but about one magnetic run in fifty ended in another state."}, "notes": ["A learned potential took the relaxation's first steps, and DFT finished it. No distortion of lower symmetry was looked for, except any that an order of spins or orbitals brings, so the crystal may be unstable against one.", "The hull is built from a list of measured and predicted phases of these elements, in the same method. Most of those were relaxed by a learned potential and then loosely by DFT, which in a few left the potential's cell as it was.", "In our tests the cohesive energies of 22 transition metals missed by 0.4 eV per atom on average, and a compound carries its elements' errors in proportion.", "The states at the Fermi level are averaged over about 0.1 eV.", "A label such as Y1 counts that element's sites, in the structure's order.", "The formation energy is relative to hcp Y (ferromagnetic in r²SCAN, unlike the real metal; the moments lower that metal by about 40 meV per Y atom), fcc Cu and diamond Si."], "structure": {"cell": {"a": 7.947, "c": 4.102}, "sites": [["Y", "1a", 0, 0, 0], ["Y", "3f", 0.5, 0, 0], ["Cu", "2d", "1/3", "2/3", 0.5], ["Si", "6m", 0.1695, 0.339, 0.5]], "relaxed_in": "r²SCAN", "before_relaxation": {"source": "a calculated one, made by putting other elements into a structure from the Materials Project or the Crystallography Open Database and relaxing it with the learned potential PET-OMat", "space_group": "P6/mmm", "cell": {"a": 7.984, "c": 4.073}, "sites": [["Y", "1a", 0, 0, 0], ["Y", "3f", 0.5, 0, 0], ["Cu", "2d", "1/3", "2/3", 0.5], ["Si", "6m", 0.1693, 0.3386, 0.5]]}}, "values": {"formation_energy_eV_per_atom": -0.788, "energy_above_hull_meV_per_atom": 12, "cohesive_energy_eV_per_atom": 5.14, "band_gap_eV": 0.0, "states_at_fermi_level_per_eV_per_atom": 0.31, "unenhanced_sommerfeld_coefficient_mJ_per_K2_per_mol_of_atoms": 0.74, "density_g_per_cm3": 4.82, "volume_Å3_per_atom": 18.7, "magnetic_order": "none", "dimensions_of_bonding": 3, "is_polar": false, "nearest_neighbours_Å": {"Cu–Si": 2.25, "Y–Si": 3.06}, "neighbours": {"Y1": "12 Si at 3.11 Å", "Y2": "8 Si at 3.06 Å and 4 Cu at 3.08 Å", "Cu": "3 Si at 2.25 Å and 6 Y at 3.08 Å", "Si": "1 Cu at 2.25 Å, 2 Si at 2.33 Å and 6 Y (4 at 3.06 and 2 at 3.11 Å)"}, "shortest_distances_of_other_pairs_Å": {"Y–Y": 3.97}, "lowest_mixture_of_other_formulas": [{"formula": "Y3Cu2Si4", "space_group": "C2/m", "share_of_atoms": 0.75, "formation_energy_eV_per_atom": -0.794, "structure_is_from": "Alexandria"}, {"formula": "Y3Si5", "space_group": "P-62c", "share_of_atoms": 0.222, "formation_energy_eV_per_atom": -0.725, "structure_is_from": "our own calculations"}, {"formula": "Si", "share_of_atoms": 0.028}], "energy_above_that_mixture_meV_per_atom": -32}, "notes_on_the_results": {"notes": ["The crystal lies 12 meV per atom above another structure of this formula, one from OQMD in space group Fmmm. That structure has a formation energy of −0.800 eV per atom and 18.7 Å³ per atom, and is listed with 12 atoms in its primitive cell. On its own mesh of k-points, that structure's gap is zero in r²SCAN.", "No lower state came from starting with parallel spins."]}, "run_times": {"relaxation_and_ground_state": ["The learned potential PET-MAD, first guess at the structure, which DFT may not use (12 atoms): 10 s on 4 vCPUs (AMD EPYC).", "r²SCAN single point, 5 runs (12 atoms): from 8 s (225 k-points, light settings) to 15 s (588 k-points) on 4 vCPUs (AMD EPYC), summing to 65 s.", "r²SCAN relaxation (12 atoms, 225 k-points, 4 steps): 9 s on 16 vCPUs (AMD EPYC).", "r²SCAN single point with band energies (12 atoms, 250 k-points, bands at 120 k-points): 9 s on 16 vCPUs (AMD EPYC).", "Together these used 9.8 vCPU-minutes."]}}